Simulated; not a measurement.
{"formula": "Ba2YScTe5", "space_group": "Cmc2_1", "property": "refractive index and optical absorption", "method": {"name": "r²SCAN+rVV10 by independent particles, moved to HSE06's gap, without excitons, local fields, phonons or spin–orbit coupling", "program": "dft", "known_error": "In our tests on 54 crystals with direct gaps over 1.2 eV, it missed the refractive index measured below the gap by 3% on average, while Abbe numbers were about a quarter too high, and absorption near the edge was often only half the measured."}, "notes": ["If p, d or f levels of Te form a band edge, spin–orbit coupling mixes them, which can brighten a weak or forbidden transition, though not one that parity forbids.", "The onsets share the error of HSE06's gap. In our tests on 150 semiconductors to which it gave 1 to 4 eV, HSE06 missed the measured gap by 0.3 eV on average, and was up to about 1 eV too narrow in ionic ones.", "The remaining notes are on the crystal's structure and ground state.", "The gap in r²SCAN+rVV10 is typically 20 to 30% too narrow, by our tests.", "With spin–orbit coupling a gap in r²SCAN+rVV10 is usually too narrow, so it needn't be nearer the real one than the gap without."], "caution": "Some of these results are doubtful; see the notes after them.", "structure": {"cell": {"a": 4.62, "b": 19.038, "c": 14.578}, "sites": [["Ba", "4a", 0, 0.1072, 0], ["Ba", "4a", 0, 0.1426, 0.379], ["Y", "4a", 0, 0.2112, 0.6706], ["Sc", "4a", 0, 0.472, 0.2385], ["Te", "4a", 0, 0.0517, 0.6336], ["Te", "4a", 0, 0.283, 0.031], ["Te", "4a", 0, 0.3226, 0.3101], ["Te", "4a", 0, 0.3726, 0.6889], ["Te", "4a", 0, 0.488, 0.9198]], "relaxed_in": "r²SCAN+rVV10", "starting_structure": "a calculated one from the Alexandria database"}, "values": {"refractive_index_at_long_wavelengths": 2.72, "electronic_permittivity": 7.38, "refractive_index_at_589_nm": 3.22, "refractive_index_at_589_nm_by_polarisation": {"along a": 3.19, "along b": 3.32, "along c": 3.14}, "birefringence_at_long_wavelengths": 0.092, "birefringence_at_589_nm": 0.172, "abbe_number": null, "onset_of_direct_absorption_at_1_per_μm_eV": 2.16, "onset_above_band_gap_eV": 0.58, "onset_of_direct_absorption_at_10_per_μm_eV": 2.54, "direct_absorption_at_589_nm_per_μm": 0.42, "efficiency_of_an_ideal_solar_cell_0.5_μm_thick_by_direct_absorption_percent": 14.3}, "ground_state": {"method": "r²SCAN+rVV10", "program": "dft", "energy_above_hull_meV_per_atom": 44, "magnetic_order": "none"}, "notes_on_the_results": {"notes": ["Every transition is moved up by 0.38 eV, which makes the least direct gap 1.83 eV, as in HSE06. The band gap in HSE06 is 1.57 eV, and without phonons nothing is absorbed between the two.", "The transition across r²SCAN+rVV10's least direct gap, at Γ, is weak: its Kane energy 2|p|²/m is 0.08 eV, as a mean over polarisations (0.00 along a, 0.00 along b and 0.24 along c). The first transition at that point whose mean Kane energy is 1 eV or more lies 0.85 eV higher.", "Direct absorption that is under 1 per μm, but can still matter in a thick piece, begins at the least direct gap of 1.83 eV.", "The polarisations' onsets lie close together: their spread, from where one reaches 1 per μm to where all do, is 0.06 eV.", "Up to 9 eV, the mean ε₂, smoothed by 0.1 eV, has peaks of 8.4 at 3.1 eV and 9.0 at 5.6 eV.", "Light of 589 nm lies above the direct gap, so the index there is the real part of a complex one, which we haven't tested and which can change fast with the wavelength. The mean index rises by 0.6106 from 656 to 486 nm, for an Abbe number of 3.6, which doesn't count, since the crystal absorbs at or near those wavelengths.", "Sunlight (AM1.5G) offers 26.4 mA/cm² above the band gap of 1.57 eV, of which a film 500 nm thick on a mirror, with no reflection at its front, absorbs 12.3 by direct transitions. With only the radiative loss of a perfect absorber with that gap, a film's efficiency would be 14.3%.", "Spin–orbit coupling, which is left out, narrows the least direct gap by 0.19 eV, and may move the onsets by as much. The absorption at 589 nm could then be much stronger."]}, "run_times": {"this_property": ["HSE06 single point with band energies (18 atoms, 24 k-points, bands at 4 k-points): 46 s on 32 vCPUs (AMD EPYC).", "r²SCAN+rVV10 single point with independent-particle optics (18 atoms, 24 k-points, 271 bands, k·p interpolation between the k-points): 2.6 min on 4 vCPUs (AMD EPYC).", "r²SCAN+rVV10 single point with independent-particle optics (18 atoms, 24 k-points, 1 k-point for the optics, 71 empty bands): 72 s on 4 vCPUs (AMD EPYC).", "Together these used 40 vCPU-minutes."]}}